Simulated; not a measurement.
{"formula": "Ba4CaCu2O6(CO3)", "space_group": "Amm2", "property": "elastic stiffness", "method": {"name": "r²SCAN, from the stresses under strains of about 1% with the atoms relaxed, at 0 K", "program": "dft", "known_error": "In our tests of r²SCAN on semiconductors and insulators without moments, the bulk modulus was typically 6% from the measured one (167 crystals), and the shear modulus 4%, mostly too high (57)."}, "notes": ["The constants are the independent ones, in Voigt's notation, with x along a and y in the plane of a and b.", "The first three moduli are a polycrystal's, as Hill's means of Reuss's and Voigt's bounds, and they give the sound speeds and the Debye temperature. The hydrostatic bulk modulus is a single crystal's, in the limit of zero pressure. The minimum conductivity is Cahill's estimate of what vibrations alone would carry in the same solid fully disordered, at high temperature, and isn't the crystal's.", "An elastically stable crystal can still have unstable vibrations."], "caution": "Some of these results are doubtful; see the notes after them.", "structure": {"cell": {"a": 8.188, "b": 8.032, "c": 8.271}, "sites": [["Ba", "8f", 0.2333, 0.2479, 0], ["Ca", "2a", 0, 0, 0.254], ["Cu", "2a", 0, 0, 0.7512], ["Cu", "2b", 0.5, 0, 0.2672], ["C", "2b", 0.5, 0, 0.7776], ["O", "2a", 0, 0, 0.5295], ["O", "2a", 0, 0, 0.9748], ["O", "2b", 0.5, 0, 0.9342], ["O", "4c", 0.2812, 0, 0.2641], ["O", "4c", 0.3624, 0, 0.702], ["O", "4d", 0, 0.2253, 0.7513]], "relaxed_in": "r²SCAN", "starting_structure": "a calculated one from the Materials Project"}, "values": {"bulk_modulus_GPa": 81.7, "shear_modulus_GPa": 35.5, "young_modulus_GPa": 93.1, "poisson_ratio": 0.31, "elastically_stable": true, "elastic_constants_GPa": {"C11": 158, "C12": 42.6, "C13": 39.0, "C22": 179, "C23": 40.5, "C33": 155, "C44": 36.5, "C55": 29.7, "C66": 14.1}, "density_g_per_cm3": 5.33, "hydrostatic_bulk_modulus_GPa": 81.5, "bulk_modulus_bounds_GPa": [81.5, 81.8], "shear_modulus_bounds_GPa": [30.3, 40.7], "universal_anisotropy_index": 1.7, "bulk_over_shear_modulus": 2.3, "young_moduli_along_x_y_z_GPa": [142, 161, 140], "linear_compressibilities_along_x_y_z_per_TPa": [4.26, 3.57, 4.45], "longitudinal_sound_speed_km_per_s": 4.92, "transverse_sound_speed_km_per_s": 2.58, "mean_sound_speed_km_per_s": 2.89, "debye_temperature_K": 341, "minimum_lattice_thermal_conductivity_W_per_m_K": 0.88}, "ground_state": {"method": "r²SCAN", "program": "dft", "energy_above_hull_meV_per_atom": 0, "magnetic_order": "none"}, "notes_on_the_results": {"notes": ["The remaining notes are on the crystal's structure and ground state.", "At its size, the gap in r²SCAN is typically 20 to 40% too narrow, by our tests, and can be under half the real one."]}, "run_times": {"this_property": ["r²SCAN relaxation in a fixed cell for the elastic constants, 7 runs (17 atoms, 192 k-points): from 36 s (3 steps) to 71 s (6 steps) on 16 vCPUs (AMD EPYC), summing to 6.3 min.", "r²SCAN single point for the elastic constants (17 atoms, 192 k-points): 42 s on 4 vCPUs (AMD EPYC).", "Together these used 1.7 vCPU-hours."]}}